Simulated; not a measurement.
{"formula": "Al", "space_group": "R-3m", "property": "orbital make-up of the electronic states", "method": {"name": "r²SCAN, with Löwdin's projections of the states", "program": "our DFT code", "known_error": "In our tests on 61 crystals, our DFT code and VASP agreed within 0.05 eV on a centre and 1 point on a share nine times in ten, but another choice of orbitals often changes a share by 10 to 60% of itself, and typically moves a centre by 0.1 eV, or by 0.3 for an early metal's d and 0.7 for a metal's p."}, "notes": ["Our DFT code projects the states on free atoms' orbitals, made orthogonal by Löwdin's method, and our own script averages over energy, so counts and shares are approximate.", "A shell's centre is the mean energy of the middle 80% of its filled states, over all its element's atoms, and its marks are the means around their 10% and 90% points. Its count includes its share of the bonds, so a formally empty shell has one too.", "Energies are from the Fermi level, and states are counted down to −17 eV. A shell may have gaps between its marks, so its centre is a mean and needn't be a level. Weight in a distant band can pull a mark far out, and the centre too.", "Densities of states are of both spins, and are converged to about 5%, except beside narrow peaks and in dips. Those at the Fermi level are averaged over about 0.1 eV, so beside a steep edge they take in its tail.", "The rest of the states lies in shells that aren't named, such as most elements' outer s, or in no orbital, as between the atoms."], "caution": "The crystal's structure or ground state is in some doubt; see the notes after the results.", "values": {"filled_shells": {"Al 3p": {"electrons_per_atom": 2.0, "centre_eV": -4.52, "lower_mark_eV": -9.1, "upper_mark_eV": -0.8}}, "states_at_the_fermi_level_per_eV_per_atom": 0.38, "mean_states_per_eV_per_atom_in_ranges_from_the_fermi_level": {"−1.5 to 0 eV": 0.36, "−0.3 to 0 eV": 0.37, "0 to 0.3 eV": 0.39, "0 to 1.5 eV": 0.39}, "shares_at_the_fermi_level_percent": {"Al 3p": 64, "the rest": 36}, "states_at_the_fermi_level_per_eV_per_atom_of_its_element": {"Al 3p": 0.24}}, "structure": {"cell": {"a": 2.821, "c": 20.916}, "sites": [["Al", "3a", 0, 0, 0], ["Al", "6c", 0, 0, 0.2225]], "relaxed_in": "r²SCAN", "starting_structure": "a calculated one from the Open Quantum Materials Database"}, "ground_state": {"method": "r²SCAN", "program": "our DFT code", "energy_above_hull_meV_per_atom": 24, "magnetic_order": "none"}, "notes_on_the_results": {"notes": ["Within 1.5 eV of the Fermi level the density of states, per eV and atom and averaged over about 0.1 eV, is highest (0.42) at +1.40 eV. Within 1.5 eV of the Fermi level it is lowest (0.33) at −1.10 eV.", "The remaining notes are on the crystal's structure and ground state.", "Another structure of this formula, a measured one (COD 9012002) in space group Fm-3m, lies 23 meV per atom below the crystal."]}, "run_times": {"this_property": ["Our DFT code, r²SCAN single point with density of states (3 atoms, 15×15×15 k-mesh, 27×27×27 k-mesh for the density of states): 7 s on 16 vCPUs (AMD EPYC)."]}}